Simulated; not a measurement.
{"formula": "Cs3O", "space_group": "P6_3/mcm", "property": "plasma frequency and Fermi velocity", "method": {"name": "r²SCAN+rVV10", "program": "The DFT code and BoltzTraP2 26.3.1", "known_error": "In our tests on 28 metals, its plasma frequencies missed the measured ones by 13% in the median and were mostly too high, most of all in the magnets Fe and FeSn, at 1.7 and 2.6 times the measured."}, "notes": ["BoltzTraP2 interpolated the bands from 1859 irreducible k-points. The sums over the Fermi surface are at 300 K, without spin–orbit coupling, averaged over magnetic domains. The plasma frequency is Drude's, unscreened. All electrons are taken to have one mean free path λ, which isn't calculated. Correlations that make electrons heavier are left out.", "These are the figures of the magnetic order that is given, and can change much with that order."], "caution": "Some of these results are doubtful; see the notes after them.", "values": {"plasma_frequency_eV": 1.35, "rms_fermi_velocity_1e5_m_per_s": 3.77, "resistivity_times_mean_free_path_1e-16_ohm_m2": 108, "lowest_plasma_frequency_eV": 0.74, "highest_plasma_frequency_eV": 2.09, "resistivity_times_mean_free_path_along_best_axis_1e-16_ohm_m2": 48.0, "resistivity_times_mean_free_path_along_worst_axis_1e-16_ohm_m2": 284}, "structure": {"cell": {"a": 8.669, "c": 7.333}, "sites": [["Cs", "6g", 0.2501, 0, 0.25], ["O", "2b", 0, 0, 0]], "relaxed_in": "r²SCAN+rVV10", "starting_structure": "a calculated one from the Materials Project"}, "ground_state": {"method": "r²SCAN+rVV10", "program": "dft", "energy_above_hull_meV_per_atom": null, "magnetic_order": "antiferromagnetic"}, "notes_on_the_results": {"notes": ["The plasma frequency is 0.74 eV in the ab plane and 2.09 along c, with a root mean square of 1.35. On their own k-mesh, these sums have 0.29 states per eV and atom at the Fermi level.", "The resistivity times λ is 284 × 10⁻¹⁶ Ω m² in the ab plane and 48.0 along c, with a harmonic mean of 108.", "In this method it has few carriers, whose number rests on a slight overlap of the bands, so these figures are only rough.", "The remaining notes are on the crystal's structure and ground state.", "The spin density's absolute value adds up to 0.56 μB per formula unit, and the moments within atomic spheres, without their signs, to 0.02. Before it's relaxed, this state lies 6.1 meV per atom below the one without spin. DFT often gives a metal weak moments that the real one lacks, so this one's may not be real.", "In its magnetic order, a distortion strains the crystal by up to 2.2% and shifts atoms by up to 0.04 Å, which is averaged out in the structure that is given.", "The energy above the hull has no value, since the competing phases weren't searched for spins that no one atom holds, which could lower them too."]}, "run_times": {"this_property": ["r²SCAN+rVV10 single point with band energies, 12 runs (16 atoms, 126 k-points, spin-polarised): from 36 s (bands at 24 k-points) to 9.9 min (bands at 930 k-points) on 16 vCPUs (Intel Xeon), summing to 48 min.", "BoltzTraP2, band interpolation and Boltzmann transport, 6 runs (16 atoms, 10 bands): from 2 s (24 irreducible k-points) to 28 s (1,859 irreducible k-points) on 4 vCPUs, summing to 46 s.", "Together these used 13 vCPU-hours."]}}